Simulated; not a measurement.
{"formula": "Cr", "space_group": "Im-3m", "property": "sound speeds, the Debye temperature, and rough estimates of the thermal conductivity", "method": {"name": "Christoffel's equation for sound, starting from the crystal as relaxed in r²SCAN+D4", "program": "dft", "run_in": "r²SCAN+D4", "by_quantity": ["Debye temperature, longitudinal speed of sound, transverse speed of sound: r²SCAN+D4, from the elastic constants"], "in_general": "The elastic constants, from strained cells in the ground state's own method, give the speeds and the Debye temperature. Cahill's model gives the conductivity of a glass, and Slack's formula a rough one for the crystal, with no scattering calculated and the anharmonicity guessed from Poisson's ratio. In our test on 51 measured crystals, with r²SCAN's elastic constants, Slack's was typically off by a factor of 2.6, either way. The ground state's own program gives the stresses. Our own scripts fit the elastic constants to them, and apply the published formulas."}, "structure": {"cell": {"a": 2.948}, "sites": [["Cr", "2a", 0, 0, 0]], "relaxed_in": "r²SCAN+D4", "starting_structure": "a measured one from the Crystallography Open Database"}, "values": {"longitudinal_sound_speed_of_a_polycrystal_in_km/s": 6.43, "shear_sound_speed_of_a_polycrystal_in_km/s": 4.31, "Debye_mean_of_the_sound_speeds_in_km/s": 4.7, "highest_sound_speed_in_any_direction_in_km/s": 6.84, "lowest_sound_speed_in_any_direction_in_km/s": 4.03, "acoustic_impedance_of_a_polycrystal_in_MRayl": 43.3, "Debye_temperature_from_the_elastic_constants_in_K": 598, "least_lattice_thermal_conductivity_at_300_K_by_Cahill's_model_in_W/(m_K)": 1.26, "lattice_thermal_conductivity_at_300_K_by_Slack's_formula_in_W/(m_K)": null}, "notes_on_the_results": {"notes": ["Sound, from the elastic constants by the DFT code's r²SCAN+D4: in a polycrystal 6.43 km/s lengthwise and 4.31 in shear, from a bulk modulus of 111 GPa, a shear modulus of 125 GPa and a density of 6.74 g/cm³. Its acoustic impedance is 43.3 MRayl.", "The three waves' speeds in km/s are 6.84, 4.03 and 4.03 along a. Over all directions they range from 4.03 to 6.84.", "Debye temperature: 598 K, from a mean speed of 4.70 km/s, which is over the single crystal's directions and weights the slowest waves most.", "Cahill's model gives 1.26 W/(m K) at 300 K for the conductivity that its lattice would have as a glass, which is roughly the least that it could have.", "In r²SCAN+D4 it is a metal, whose electrons carry and scatter heat, so Slack's estimate is left out.", "A scan of these strained cells with the program dftd4 found no sharp step in D4."]}, "run_times": {"this_calculation": ["r²SCAN+D4 relaxation in a fixed cell for the elastic constants, 3 runs (2 atoms, 28×28×28 k-mesh, spin-polarised, 1 step): 6 to 28 s each on 16 vCPUs (AMD EPYC), summing to 58 s.", "dftd4, D4 dispersion coefficients under strain (2 atoms): 1 s on 4 vCPUs (AMD EPYC).", "Together these used 16 vCPU-minutes."]}}